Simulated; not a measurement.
{"formula": "Cs4NaHf3H2F19", "space_group": "P2_1/m", "property": "spin–orbit splittings at the band edges", "method": {"name": "r²SCAN with spin–orbit coupling", "program": "dft", "known_error": "In our tests on 11 semiconductors with no atom heavier than tellurium, r²SCAN's split-off energies were typically 5% under the measured ones (in Carrier and Wei, arXiv:cond-mat/0403409), while its gaps are usually too narrow, and its spin splittings have had only one test against measurement (Sakano et al., arXiv:1205.3005)."}, "notes": ["The bands, and so the gap, were made self-consistent with spin–orbit coupling, with no atom moved.", "The crystal has an inversion, which with time reversal keeps every level twofold, so no band's spins are split.", "The remaining notes are on the crystal's structure and ground state.", "The gap of a halide in r²SCAN is typically 25 to 35% too narrow, by our tests."], "values": {"r²SCAN_gap_without_the_coupling_eV": 7.85, "r²SCAN_gap_with_the_coupling_eV": 7.85, "valence_top_at": "Γ", "conduction_bottom_at": "Γ", "valence_spin_splitting_meV": 0, "valence_spin_splitting_coefficient_α_eV_Å": 0, "conduction_spin_splitting_meV": 0, "conduction_spin_splitting_coefficient_α_eV_Å": 0}, "structure": {"cell": {"a": 11.512, "b": 6.859, "c": 13.229, "beta": 110.25}, "sites": [["Cs", "2e", 0.0243, 0.25, 0.4278], ["Cs", "2e", 0.4685, 0.25, 0.0848], ["Cs", "2e", 0.6377, 0.25, 0.4234], ["Cs", "2e", 0.8549, 0.25, 0.0755], ["Na", "2e", 0.2356, 0.25, 0.2489], ["Hf", "2e", 0.2702, 0.25, 0.7522], ["Hf", "2e", 0.5826, 0.25, 0.7443], ["Hf", "2e", 0.905, 0.25, 0.7541], ["H", "2e", 0.1196, 0.25, 1.0008], ["H", "2e", 0.3672, 0.25, 0.4976], ["F", "2e", 0.0062, 0.25, 0.9192], ["F", "2e", 0.0947, 0.25, 0.7721], ["F", "2e", 0.196, 0.25, 0.0645], ["F", "2e", 0.2879, 0.25, 0.4373], ["F", "2e", 0.4807, 0.25, 0.5805], ["F", "2e", 0.5871, 0.25, 0.8968], ["F", "2e", 0.7167, 0.25, 0.6559], ["F", "2e", 0.7792, 0.25, 0.8413], ["F", "2e", 0.9041, 0.25, 0.6025], ["F", "4f", 0.0848, 0.0401, 0.2401], ["F", "4f", 0.1808, 0.0516, 0.6391], ["F", "4f", 0.3038, 0.0531, 0.8722], ["F", "4f", 0.3769, 0.0327, 0.2602], ["F", "4f", 0.4161, 0.08, 0.7347]], "relaxed_in": "r²SCAN", "starting_structure": "a calculated one from the Materials Project"}, "ground_state": {"method": "r²SCAN", "program": "dft", "energy_above_hull_meV_per_atom": 0, "magnetic_order": "none"}, "notes_on_the_results": {"notes": ["Without the coupling, neither edge is a threefold level that lies clear of the other bands, so no split-off energy is given."]}, "run_times": {"this_property": ["r²SCAN+SOC single point with band energies (58 atoms, 12 k-points, with a search for the band edges over many further k-points): 75 s on 16 vCPUs (AMD EPYC)."]}}